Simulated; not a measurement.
{"formula": "C8H18ClLiN2O4", "space_group": "Fdd2", "property": "band gap", "method": {"name": "HSE06, without phonons or spin–orbit coupling, but for the values that name the coupling", "program": "dft"}, "structure": {"cell": {"a": 14.112, "b": 14.493, "c": 12.154}, "sites": [["Li", "8a", 0, 0, 0.0014], ["C", "16b", 0.0198, 0.1938, 0.3844], ["C", "16b", 0.079, 0.2506, 0.0362], ["C", "16b", 0.0931, 0.2317, 0.562], ["C", "16b", 0.1022, 0.1651, 0.1028], ["O", "16b", 0.0542, 0.0936, 0.0908], ["O", "16b", 0.0763, 0.4225, 0.4144], ["N", "16b", 0.0158, 0.2542, 0.4832], ["H", "16b", 0.008, 0.1229, 0.4112], ["H", "16b", 0.0358, 0.2842, 0.8279], ["H", "16b", 0.0297, 0.3224, 0.4576], ["H", "16b", 0.0892, 0.2014, 0.3468], ["H", "16b", 0.0838, 0.1605, 0.5886], ["H", "16b", 0.0823, 0.3134, 0.0856], ["H", "16b", 0.0888, 0.2788, 0.6315], ["H", "16b", 0.0897, 0.4912, 0.7695], ["H", "16b", 0.117, 0.0055, 0.7214], ["Cl", "8a", 0, 0, 0.5668]], "relaxed_in": "r²SCAN+rVV10", "starting_structure": "a measured one from the Crystallography Open Database"}, "values": {"band_gap_eV": 6.18, "gap_type": "direct", "valence_top_at": "Γ", "conduction_bottom_at": "Γ", "least_direct_gap_eV": 6.18, "band_gap_with_spin_orbit_eV": 6.15}, "ground_state": {"method": "r²SCAN+rVV10", "program": "dft", "energy_above_hull_meV_per_atom": 123, "band_gap_eV": 5.13, "magnetic_order": "none"}, "notes_on_the_results": {"notes": ["The gap with spin–orbit coupling is HSE06's, less the 0.03 eV that the coupling takes from the gap in r²SCAN on this structure."], "on_the_method": {"known_error": "In our tests on 19 crystals other than halides to which it gave over 6 eV, HSE06 missed the measured gap, mostly an edge of absorption, by 0.65 eV on average, and was usually too narrow."}}, "run_times": {"this_property": ["HSE06 single point with band energies (68 atoms, 2×2×2 k-mesh, bands at 1 k-point): 30 s on 16 vCPUs (AMD EPYC).", "r²SCAN single point (68 atoms, 16 k-points): 23 s on 4 vCPUs (AMD EPYC).", "r²SCAN single point (68 atoms, 4×4×4 k-mesh): 20 s on 16 vCPUs (AMD EPYC).", "r²SCAN single point with band energies, 2 runs (68 atoms, 16 k-points): 21 s (bands at 12 k-points) and 34 s (bands at 49 k-points) on 16 vCPUs (AMD EPYC).", "r²SCAN+SOC single point with band energies (68 atoms, 16 k-points, with a search for the band edges over many further k-points): 2.4 min on 16 vCPUs (AMD EPYC).", "Together these used 68 vCPU-minutes.", "Of these, the runs added for a study of the band edges with spin–orbit coupling (methods run: r²SCAN, r²SCAN+SOC) used 60 vCPU-minutes.", "A calculation may also rest on runs that weren't added for it."]}}